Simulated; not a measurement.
{"formula": "BaRuO3", "space_group": "Pm-3m", "property": "phonon spectrum", "method": {"name": "harmonic phonons by finite displacements in r²SCAN", "program": "The DFT code for the forces and phonopy 4.13 for the interpolation, with our own scripts for the force constants and sums", "known_error": "In our tests on crystals that r²SCAN makes magnetic metals, the highest optical frequency at Γ, without any longitudinal shift, was typically 4% from the measured one and at worst 19% (12 crystals), but it gave a stable ferromagnet (hcp Co) a large imaginary mode in two programs."}, "notes": ["The force constants are from frozen waves at 5 distinct wavevectors, on a superlattice that is at least 11 Å across.", "The electrons are smeared by 0.15 eV, which weakens any anomaly that comes from the Fermi surface.", "The sums over the modes are given whether or not the crystal survives to each temperature, and leave out anharmonicity, thermal expansion, the electrons' part and the spins' part.", "The k-points can move a metal's low modes far: in our tests a denser mesh raised one by half in one metal, and made a large imaginary one real in another.", "The spectrum is that of this magnetic state, and weak moments that the real metal lacks could hide an instability.", "An instability that the Fermi surface causes between the calculated wavevectors could be missed, as could a weak one to a uniform strain.", "The Debye temperature is that of a Debye spectrum with the same mean frequency, and can lie far from the usual one, which rests on the sound waves.", "The dispersion's lines are in the reciprocal axes of the conventional cell, and run from Γ up to the wave that doubles the primitive cell. A point with * is interpolated, which is least sure for the lowest branches, and can make a real mode imaginary.", "The remaining notes are on the crystal's structure and ground state.", "Without a U, r²SCAN can turn an insulating oxide or halide with moments into a metal.", "r²SCAN can give a metal moments that are too large, or that the real one lacks, and can choose the wrong order."], "caution": "Some of these results are doubtful; see the notes after them.", "structure": {"cell": {"a": 4.02}, "sites": [["Ba", "1a", 0, 0, 0], ["Ru", "1b", 0.5, 0.5, 0.5], ["O", "3c", 0, 0.5, 0.5]], "relaxed_in": "r²SCAN", "starting_structure": "a calculated one from the Open Quantum Materials Database"}, "values": {"has_imaginary_modes": false, "highest_frequency_cm-1": 613, "optical_frequencies_at_gamma_cm-1": [143, 143, 143, 250, 250, 250, 251, 251, 251, 469, 469, 469], "frequencies_at_zone_boundary_cm-1": {"X": [99, 99, 142, 150, 150, 224, 252, 252, 268, 268, 283, 386, 461, 461, 522], "M": [101, 110, 110, 133, 190, 246, 246, 271, 271, 310, 310, 382, 448, 531, 578], "R": [112, 112, 112, 126, 126, 126, 291, 291, 291, 336, 336, 336, 587, 587, 613]}, "dispersion_cm-1": {"(ζ, 0, 0)": {"ζ = 0": [0, 0, 0, 143, 143, 143, 250, 250, 250, 251, 251, 251, 469, 469, 469], "ζ = 1/8*": [42, 42, 62, 146, 146, 151, 253, 253, 254, 254, 256, 278, 474, 474, 484], "ζ = 1/4*": [72, 72, 109, 150, 150, 175, 255, 255, 262, 262, 269, 330, 476, 476, 510], "ζ = 3/8*": [91, 91, 135, 152, 152, 207, 254, 254, 267, 267, 279, 371, 468, 468, 522], "ζ = 1/2": [99, 99, 142, 150, 150, 224, 252, 252, 268, 268, 283, 386, 461, 461, 522]}, "(ζ, ζ, 0)": {"ζ = 0": [0, 0, 0, 143, 143, 143, 250, 250, 250, 251, 251, 251, 469, 469, 469], "ζ = 1/8*": [50, 58, 88, 149, 151, 158, 247, 255, 258, 266, 267, 294, 478, 486, 493], "ζ = 1/4*": [83, 90, 120, 165, 182, 194, 232, 264, 269, 290, 292, 355, 483, 518, 539], "ζ = 3/8*": [100, 101, 115, 162, 182, 237, 237, 270, 273, 304, 305, 380, 464, 532, 570], "ζ = 1/2": [101, 110, 110, 133, 190, 246, 246, 271, 271, 310, 310, 382, 448, 531, 578]}, "(ζ, ζ, ζ)": {"ζ = 0": [0, 0, 0, 143, 143, 143, 250, 250, 250, 251, 251, 251, 469, 469, 469], "ζ = 1/8*": [63, 63, 101, 154, 160, 160, 240, 261, 261, 274, 274, 307, 492, 492, 501], "ζ = 1/4": [100, 100, 113, 188, 188, 203, 222, 262, 262, 311, 311, 367, 540, 540, 562], "ζ = 3/8*": [118, 119, 119, 146, 156, 156, 272, 275, 275, 332, 332, 359, 576, 576, 602], "ζ = 1/2": [112, 112, 112, 126, 126, 126, 291, 291, 291, 336, 336, 336, 587, 587, 613]}}, "density_of_states": {"bin_width_cm-1": 40, "percent_of_modes": [0, 2, 16, 6, 12, 9, 17, 10, 4, 5, 0, 3, 6, 6, 4, 0]}, "mean_frequency_cm-1": 279, "mean_frequency_by_element_cm-1": {"Ba": 115, "Ru": 229, "O": 350}, "debye_temperature_of_the_mean_frequency_K": 534, "widest_gap_cm-1": 62, "branch_groups": [{"branches": 12, "range_cm-1": [0, 386], "kinetic_energy_percent": {"O": 51, "Ba": 25, "Ru": 24}}, {"branches": 3, "range_cm-1": [448, 613], "kinetic_energy_percent": {"O": 97}}], "zero_point_energy_meV_per_atom": 51.8, "vibrational_free_energy_meV_per_atom": {"50 K": 52, "100 K": 50, "200 K": 38, "298 K": 18, "600 K": -82, "1000 K": -273}, "vibrational_entropy_J_per_K_mol_atoms": {"50 K": 1.4, "100 K": 5.9, "200 K": 15.7, "298 K": 23.5, "600 K": 39.3, "1000 K": 51.7}, "isochoric_heat_capacity_J_per_K_mol_atoms": {"50 K": 3.5, "100 K": 10.1, "200 K": 17.8, "298 K": 21.0, "600 K": 23.8, "1000 K": 24.5}, "isochoric_specific_heat_at_298_K_J_per_g_K": 0.367, "mean_on_site_force_constant_N_per_m": {"Ba": 116, "Ru": 349, "O": 133}, "rms_displacement_along_one_axis_at_298_K_Å": {"Ba": 0.07, "Ru": 0.049, "O": 0.085}, "rms_displacement_along_one_axis_at_0_K_Å": {"Ba": 0.034, "Ru": 0.029, "O": 0.06}}, "measured": ["Measured on BaRuO3 (9-layer polytype, R-3m): highest zone-centre phonon 625 cm⁻¹ (single crystal, 300 K, Raman scattering)."], "ground_state": {"method": "r²SCAN", "program": "dft", "energy_above_hull_meV_per_atom": 32, "magnetic_order": "ferromagnetic"}, "notes_on_the_results": {"notes": ["The zone's boundary is listed only where a wave doubles the cell. The softest mode there has 99% of its kinetic energy on Ba, and moves the atoms mostly across the wavevector. Ba moves furthest.", "It's calculated as a metal, without LO–TO splitting, so if the real crystal has a gap, the top of each band of modes may be too low.", "The forces are those of its calculated ferromagnetic order at 0 K.", "The remaining notes are on the crystal's structure and ground state.", "The crystal's relaxation began in space group Pnma with 20 atoms in the primitive cell, and ended within 0.03 Å of the higher symmetry of space group Pm-3m.", "The crystal lies 32 meV per atom above another structure of this formula, one from the Materials Project in space group P6_3/mmc.", "The ground state leaves out spin–orbit coupling, which is strong on Ru, and can change or remove the moments, and with them the order and any gap."]}, "run_times": {"this_property": ["r²SCAN single point (5 atoms, 12×12×12 k-mesh, spin-polarised): 24 s on 4 vCPUs (Intel Xeon).", "r²SCAN single point, 11 runs (spin-polarised): from 23 s (5 atoms, 12×12×12 k-mesh) to 1.9 min (20 atoms, 432 k-points) on 16 vCPUs (Intel Xeon), summing to 12 min.", "phonopy, phonon spectrum and thermal properties from given force constants (5 atoms): 1 s on 4 vCPUs (Intel Xeon).", "phonopy, phonon density of states from given force constants (5 atoms): 2 s on 4 vCPUs (Intel Xeon).", "phonopy, phonon dispersion from given force constants (5 atoms): 1 s on 4 vCPUs (Intel Xeon).", "Together these used 3.3 vCPU-hours."]}}